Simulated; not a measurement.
{"formula": "Ca2SnMoO6", "space_group": "P2_1/c", "property": "orbital make-up of the electronic states", "method": {"name": "r²SCAN, with Löwdin's projections of the states", "program": "our DFT code", "known_error": "In our tests on 61 crystals, our DFT code and VASP agreed within 0.05 eV on a centre and 1 point on a share nine times in ten, but another choice of orbitals often changes a share by 10 to 60% of itself, and typically moves a centre by 0.1 eV, or by 0.3 for an early metal's d and 0.7 for a metal's p."}, "notes": ["Our DFT code projects the states on free atoms' orbitals, made orthogonal by Löwdin's method, and our own script averages over energy, so counts and shares are approximate.", "A shell's centre is the mean energy of the middle 80% of its filled states, over all its element's atoms, and its marks are the means around their 10% and 90% points. Its count includes its share of the bonds, so a formally empty shell has one too.", "What a shell has below the lowest energy that is counted, as in the 2s bands of N, O and F, is left out, so its count can be short.", "Energies are from the valence-band top, and states are counted down to −12 eV, or −17 for Sn 5s. A shell may have gaps between its marks, so its centre is a mean and needn't be a level. Weight in a distant band can pull a mark far out, and the centre too.", "The shares of the highest filled and the lowest empty state are means over any states that are degenerate with them. Those within 0.3 eV can differ, since a flatter band nearby can outweigh that state.", "The rest of the states lies in shells that aren't named, such as most elements' outer s, or in no orbital, as between the atoms. Most metals' empty p shells aren't projected on, so their neighbours' counts and shares take in part of that weight.", "The empty d shell of Ca is projected on for the shares, and not for the counts.", "The d shell of Ca is wide enough to take in part of the neighbours' states, so its weight in the filled states can be too high.", "These states are calculated without spin–orbit coupling, which would split Sn 5p.", "The remaining notes are on the crystal's structure and ground state.", "r²SCAN can choose the wrong magnetic order, or give one to a crystal that really has none."], "caution": "The crystal's structure or ground state is in some doubt; see the notes after the results.", "values": {"filled_shells": {"Sn 5s": {"electrons_per_atom": 0.6, "centre_eV": -8.9, "lower_mark_eV": -9.2, "upper_mark_eV": -6.0}, "Sn 5p": {"electrons_per_atom": 0.9, "centre_eV": -6.4, "lower_mark_eV": -7.2, "upper_mark_eV": -4.2}, "Mo 4d": {"electrons_per_atom": 3.8, "centre_eV": -3.99, "lower_mark_eV": -7.0, "upper_mark_eV": -0.1}, "O 2p": {"electrons_per_atom": 5.1, "centre_eV": -4.53, "lower_mark_eV": -6.9, "upper_mark_eV": -3.2}}, "shares_within_0.3_eV_of_the_valence_band_top_percent": {"Mo 4d": 65, "O 2p": 28, "Ca 3d": 2, "Sn 5p": 1, "Sn 5s": 1, "the rest": 3}, "shares_within_0.3_eV_of_the_conduction_band_bottom_percent": {"Mo 4d": 67, "O 2p": 26, "Ca 3d": 2, "Sn 5p": 1, "the rest": 3}, "shares_of_the_highest_filled_state_percent": {"Mo 4d": 64, "O 2p": 32, "Ca 3d": 1, "the rest": 3}, "shares_of_the_lowest_empty_state_percent": {"Mo 4d": 69, "O 2p": 21, "Sn 5p": 3, "Ca 3d": 2, "the rest": 6}, "other_spins_edge_below_the_valence_band_top_eV": 2.93, "other_spins_edge_above_the_conduction_band_bottom_eV": 0.72, "top_and_bottom_have_opposite_spins": false}, "structure": {"cell": {"a": 5.463, "b": 5.714, "c": 9.493, "beta": 124.65}, "sites": [["Ca", "4e", 0.2653, 0.0546, 0.7497], ["Sn", "2a", 0, 0, 0], ["Mo", "2d", 0.5, 0, 0.5], ["O", "4e", 0.1536, 0.0389, 0.2548], ["O", "4e", 0.2519, 0.6975, 0.05], ["O", "4e", 0.3552, 0.1972, 0.0544]], "relaxed_in": "r²SCAN", "starting_structure": "a calculated one from the Alexandria database"}, "ground_state": {"method": "r²SCAN", "program": "our DFT code", "energy_above_hull_meV_per_atom": 87, "magnetic_order": "ferromagnetic"}, "notes_on_the_results": {"notes": ["The remaining notes are on the crystal's structure and ground state.", "Without a U, the gap in r²SCAN of a compound with moments on an open d shell can be several times too narrow."]}, "run_times": {"this_property": ["Our DFT code, r²SCAN single point with density of states, 2 runs (20 atoms, 120 k-points, 700-point k-mesh for the density of states, spin-polarised): 80 to 96 s each on 16 vCPUs (AMD EPYC).", "Of these, the runs added for the analysis of the shells (methods run: r²SCAN) used 21 vCPU-minutes.", "Of these, the runs added for the analysis of the band edges (methods run: r²SCAN) used 26 vCPU-minutes.", "A calculation may also rest on runs that weren't added for it."]}}